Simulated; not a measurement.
{"formula": "Nb6V2W", "space_group": "P-1", "property": "magnetic ground state among collinear orders", "method": {"name": "r²SCAN", "program": "dft", "known_error": "On metals of V to Ni other than oxides and halides in our tests, it told rightly whether a magnet has a net moment or is an antiferromagnet in 82 of 96, made strong magnets' net moments 14% too large on average, and gave moments to 13 of 22 that have no magnetic order. Its competing phases and elements may have used any of our builds. Put on one zero, their energies agreed within 0.13 meV per atom in nine of ten, but about one magnetic run in fifty ended in another state."}, "notes": ["The moments are spins alone, and a site's is that within a sphere whose radius is about 0.4 of its atom's shortest bond.", "A label such as Nb1 counts that element's sites, in the structure's order.", "The values with spin–orbit coupling rest on a further run, with no atom moved and the spins started along c. All the others leave it out.", "Plain r²SCAN's moments in the antiferromagnetic metals that we tested were about right where the measured ones are large, but 1 to 2 μB too high where those are about 2 μB or less. Plain r²SCAN also gives moments, small or large, to many metals that have no magnetic order."], "caution": "Some of these results are doubtful; see the notes after them.", "structure": {"cell": {"a": 2.787, "b": 7.014, "c": 7.979, "alpha": 100.33, "beta": 90.42, "gamma": 97.03}, "sites": [["Nb", "2i", 0.2215, 0.6686, 0.112], ["Nb", "2i", 0.3379, 1.0011, 0.6652], ["Nb", "2i", 0.4393, 0.3366, 0.2318], ["V", "2i", 0.1198, 0.3352, 0.5527], ["W", "1a", 0, 0, 0]], "relaxed_in": "r²SCAN", "starting_structure": "a calculated one from the Alexandria database"}, "values": {"magnetic_order": "antiferromagnetic", "kind_of_order_is_decided_in_this_method": true, "net_moment_μB_per_formula_unit": 0.0, "site_moments_μB": {"Nb1": [0.11, -0.11], "Nb2": [0.15, -0.15], "V": [1.36, -1.36], "W": [0.08, -0.08]}, "with_spin_orbit": {"sizes_of_spin_moments_μB": {"V": 1.35}}, "without_it_on_the_same_k_points": {"sizes_of_spin_moments_μB": {"V": 1.35}}, "list_of_orders": [{"order": "the ground state's order (spins opposed in all of the V–V pairs at 2.75 Å, none at 2.80 Å, all at 4.51 Å, none at 4.56 Å and all at 7.12 Å)", "energy_meV_per_magnetic_atom": -32}, {"order": "spins opposed in none of the V–V pairs at 2.75 Å, all at 2.80 Å, all at 4.51 Å, all at 4.56 Å and all at 7.12 Å", "energy_meV_per_magnetic_atom": -22}, {"order": "spins opposed in none of the V–V pairs at 2.75 Å, all at 2.80 Å, all at 4.51 Å, all at 4.56 Å and none at 7.12 Å", "energy_meV_per_magnetic_atom": -17.3}, {"order": "spins opposed in all of the V–V pairs at 2.75 Å, none at 2.80 Å, all at 4.51 Å, none at 4.56 Å and none at 7.12 Å", "energy_meV_per_magnetic_atom": -13.9}, {"order": "parallel spins", "energy_meV_per_magnetic_atom": 0}]}, "ground_state": {"method": "r²SCAN", "program": "dft", "energy_above_hull_meV_per_atom": 65}, "notes_on_the_results": {"notes": ["By their coarse meshes of k-points, the list's energies can be several meV off.", "Spins are opposed in all of the V–V pairs at 2.75 Å and in none at 2.79 Å. The spins form (010) layers 2.3 to 4.6 Å apart, two up and two down.", "This is the lowest state found from 17 collinear starts. The list's distances and energies, per V, are from rougher runs with fewer k-points, on the structure relaxed from parallel spins. With the two compared states relaxed and with the full k-points, this state lies 39 meV per V below parallel spins. The list leaves out further states, from −10.1 up."]}}